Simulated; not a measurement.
{"formula": "LiLa4AuO8", "space_group": "Cmmm", "property": "lattice thermal conductivity", "of": {"temperature_K": 300}, "method": {"name": "the phonons' Boltzmann equation with three-phonon, four-phonon and isotope scattering, and wave-like tunnelling between branches, on forces from r²SCAN", "program": "The DFT code, phono3py 4.13 and FourPhonon 1.3, with our own scripts for the force constants", "known_error": "In our test of r²SCAN near 300 K on 44 crystals that are bonded in three dimensions, it lay typically 13% above single crystals' measured values and 50% above polycrystals', and one in ten was off by a factor of 2."}, "notes": ["The conductivity is a mean over directions, for the perfect lattice as it is at 0 K, whether or not that survives to this temperature.", "The force constants were fitted to the forces in 100 randomly displaced supercells, with Born charges found by perturbation theory with r²SCAN.", "The strongest bonds set the cubic forces' share, which says little of a loosely held atom.", "The carriers' medians are weighted by the heat that each mode carries, and that of the free path needn't be the product of the other two. These medians follow whichever modes still carry the heat, so more scattering can raise them.", "Branches are counted from the lowest at each wavevector.", "The phonons' mesh has 486 wavevectors, and a listed mode's share of the heat is that of all its equivalent wavevectors together. The modes nearest Γ also stand for the longer waves that the mesh misses, so their shares, and those of the lowest frequencies, depend on the mesh.", "Tunnelling between branches is in the conductivity, and is left out of the shares of the heat and of the medians.", "An element's sites are numbered in the order in which the structure lists them.", "Wavevectors q are in the reciprocal axes of the conventional cell. After ≡ comes the shortest equivalent one.", "The values leave out spin–orbit coupling.", "The remaining notes are on the crystal's structure and ground state.", "In our tests on compounds of Rh, Ir, Pd, Pt or Au with oxygen or a halogen, the gap in r²SCAN was typically 30 to 50% narrower than HSE06's, which may itself be too wide."], "structure": {"cell": {"a": 5.753, "b": 12.485, "c": 5.753}, "sites": [["Li", "2a", 0, 0, 0], ["La", "4i", 0, 0.351, 0], ["La", "4j", 0, 0.1496, 0.5], ["Au", "2c", 0.5, 0, 0.5], ["O", "8m", 0.25, 0.25, 0.2493], ["O", "8o", 0.2525, 0, 0.2526]], "relaxed_in": "r²SCAN", "starting_structure": "a measured one from the Crystallography Open Database"}, "values": {"conductivity_W_per_m_K": 4.9, "conductivity_by_axis_W_per_m_K": {"a": 5.7, "b": 3.5, "c": 5.5}, "isotopically_pure_conductivity_W_per_m_K": 4.9, "conductivity_in_100_nm_grains_W_per_m_K": 3.7, "conductivity_by_axis_within_one_100_nm_grain_W_per_m_K": {"a": 4.3, "b": 2.7, "c": 4.2}, "frequency_below_which_heat_is_carried_in_100_nm_grains_cm-1": {"50%": 80, "90%": 350}, "percent_of_heat_by_the_lowest_three_branches_in_100_nm_grains": 58, "lattice_thermal_diffusivity_mm2_per_s": 2.1, "isochoric_heat_capacity_MJ_per_m3_K": 2.35, "heat_carriers": {"median_free_path_nm": 20, "median_speed_km_per_s": 2.9, "median_lifetime_ps": 7.2, "percent_of_heat_capacity_that_carries_half_the_heat": 1.4}, "frequency_below_which_heat_is_carried_cm-1": {"50%": 67, "90%": 321}, "percent_of_heat_by_frequency_cm-1": {"0 to 50": 35, "50 to 100": 37, "100 to 150": 11, "150 to 200": 3, "200 to 250": 1, "250 to 300": 2, "300 to 350": 3, "350 to 400": 4, "over 400": 3}, "percent_of_heat_by_branch": {"1": 13, "2": 29, "3": 25, "4": 3, "5": 2, "6": 2, "7 to 42": 25}, "modes_that_carry_the_most_heat": [{"branch": 2, "at": "q = (1/9, 0, 1/9)", "equivalent_wavevectors": 4, "frequency_cm-1": 34, "speed_km_per_s": 3.6, "lifetime_ps": 63, "percent_of_heat": 4.2}, {"branch": 3, "at": "q = (1/9, 0, 0)", "equivalent_wavevectors": 2, "frequency_cm-1": 39, "speed_km_per_s": 5.9, "lifetime_ps": 40, "percent_of_heat": 3.9}, {"branch": 3, "at": "q = (0, 0, 1/9)", "equivalent_wavevectors": 2, "frequency_cm-1": 39, "speed_km_per_s": 5.9, "lifetime_ps": 37, "percent_of_heat": 3.6}, {"branch": 3, "at": "q = (0, 1/3, 0)", "equivalent_wavevectors": 2, "frequency_cm-1": 47, "speed_km_per_s": 5.0, "lifetime_ps": 27, "percent_of_heat": 2.9}, {"branch": 2, "at": "q = (0, 1/3, 1/9)", "equivalent_wavevectors": 4, "frequency_cm-1": 37, "speed_km_per_s": 3.3, "lifetime_ps": 31, "percent_of_heat": 2.2}, {"branch": 2, "at": "q = (1/9, 1/3, 1/9)", "equivalent_wavevectors": 8, "frequency_cm-1": 39, "speed_km_per_s": 3.2, "lifetime_ps": 19, "percent_of_heat": 2.2}, {"branch": 2, "at": "q = (1/9, 1/3, 0)", "equivalent_wavevectors": 4, "frequency_cm-1": 36, "speed_km_per_s": 3.3, "lifetime_ps": 31, "percent_of_heat": 2.1}, {"branch": 1, "at": "q = (1/9, 1/3, 1/9)", "equivalent_wavevectors": 8, "frequency_cm-1": 39, "speed_km_per_s": 3.2, "lifetime_ps": 19, "percent_of_heat": 2.1}], "heat_capacity_weighted_anharmonic_linewidth_percent_of_frequency": 3.3, "cubic_forces_at_classical_thermal_displacements_percent_of_harmonic": 16, "four_phonon_percent_of_heat_carrying_phonons_scattering": 11, "tunnelling_percent_of_conductivity": 9}, "ground_state": {"method": "r²SCAN", "program": "dft", "energy_above_hull_meV_per_atom": 0, "magnetic_order": "none"}, "notes_on_the_results": {"notes": ["The conductivity would be 12% higher without four-phonon scattering, and unchanged in the relaxation-time approximation.", "Our own correction for the longest sound waves, which phono3py's mesh samples poorly, gives 11% of the conductivity.", "The grains' walls are taken to scatter every phonon. The conductivity in grains includes 0.43 W/(m K) of tunnelling, which was calculated again with the walls' scattering added to the modes' widths. The values by axis within one grain include tunnelling.", "Tunnelling isn't calculated again for the mean values without four-phonon scattering and with one isotope of each element, but is held at 0.43 W/(m K).", "By the fitted force constants, the lowest optical mode at Γ is 90 cm⁻¹, with 100% of its kinetic energy on O (96% on O2); and the lowest mode of the waves that double the cell, at the zone-boundary point q = (1, 0, 0) ≡ (0, 1, 0), is 53 cm⁻¹, moving the atoms mostly along a, with 90% of its kinetic energy on La (47% on La1 and 42% on La2) and 10% on O (10% on O1). A mode can be low because its atoms are heavy, so these shares needn't show which atom is held most loosely.", "A separate calculation of its harmonic spectrum, by frozen waves, found no imaginary mode at its own wavevectors."]}, "run_times": {"this_property": ["Drawing of randomly displaced supercells: 2 s on 4 vCPUs (AMD EPYC).", "r²SCAN single point, 68 runs: from 7 s (56 atoms, 6 k-points) to 24 s (70 atoms, 2×2×2 k-mesh) on 16 vCPUs, summing to 14 min.", "r²SCAN single point, 36 runs: from 13 s (42 atoms, 4 k-points) to 28 s (56 atoms, 4 k-points) on 4 vCPUs (AMD EPYC), summing to 12 min.", "r²SCAN DFPT permittivity and Born charges with their ground state (14 atoms, 96 k-points, further k-points of its own for the field's response): 16 s on 16 vCPUs (AMD EPYC).", "phono3py and FourPhonon, phonon Boltzmann transport with three-phonon scattering and randomly sampled four-phonon processes, after a fit of force constants to given forces (14 atoms, 486 three-phonon q-points): 3.8 min on 16 vCPUs (AMD EPYC).", "Together these used 5.7 vCPU-hours."]}}